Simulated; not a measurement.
{"formula": "Zr3Fe2Ga4", "space_group": "C2/m", "property": "relaxed structure and formation energy", "method": {"name": "r²SCAN", "program": "dft", "known_error": "On magnetic metals in our tests, it missed measured formation enthalpies by 0.08 eV per atom and volumes by 2% on average. Its competing phases and elements may have used any of our builds. Put on one zero, their energies agreed within 0.13 meV per atom in nine of ten, but about one magnetic run in fifty ended in another state."}, "notes": ["A learned potential took the relaxation's first steps, and DFT finished it. No distortion of lower symmetry was looked for, except any that an order of spins or orbitals brings, so the crystal may be unstable against one.", "The hull is built from a list of measured and predicted phases of these elements, in the same method. Most of those were relaxed by a learned potential and then loosely by DFT, which in a few left the potential's cell as it was.", "In our tests the cohesive energies of 22 transition metals missed by 0.4 eV per atom on average, and a compound carries its elements' errors in proportion.", "The states at the Fermi level are averaged over about 0.1 eV.", "A label such as Zr1 counts that element's sites, in the structure's order.", "The formation energy is relative to ω-Zr (lower in r²SCAN than its usual form), ferromagnetic bcc Fe and α-Ga.", "Our list of phases has no other structure of this formula, so none was compared.", "r²SCAN puts the magnetic metals Cr, Fe and Co too low in energy beside many of their compounds, so one that has been made can seem unstable, most of all where that element is among its competing phases. In our tests, the formation energies of CoSb, Co₂P, Zr₂Co, HfCo₂, FeGe, FeSi and Cr₃Si lay about 0.1 to 0.2 eV per atom above measured ones, but those of Pt's alloys with Cr or Fe (CrPt₃, FePt, FePt₃ and Fe₃Pt) lay about as far below.", "r²SCAN can give a metal moments that are too large, or that the real one lacks, and can choose the wrong order."], "caution": "Some of these results are doubtful; see the notes after them.", "values": {"formation_energy_eV_per_atom": -0.459, "energy_above_hull_meV_per_atom": 83, "cohesive_energy_eV_per_atom": 4.65, "band_gap_eV": 0.0, "states_at_fermi_level_per_eV_per_atom": 0.46, "unenhanced_sommerfeld_coefficient_mJ_per_K2_per_mol_of_atoms": 1.08, "density_g_per_cm3": 7.21, "volume_Å3_per_atom": 17.0, "magnetic_order": "antiferromagnetic", "kind_of_order_is_decided_in_this_method": true, "net_moment_μB_per_formula_unit": 0.0, "dimensions_of_bonding": 3, "is_polar": false, "nearest_neighbours_Å": {"Fe–Ga": 2.43, "Zr–Fe": 2.83, "Zr–Ga": 2.85}, "neighbours": {"Zr1": "8 Ga (4 at 2.87, 2 at 2.96 and 2 at 3.12 Å), 4 Fe at 3.21 Å and 2 Zr at 3.32 Å", "Zr2": "4 Fe (1 at 2.83, 2 at 2.84 and 1 at 3.08 Å), 8 Ga at 2.85 to 3.02 Å and 2 Zr at 3.18 and 3.32 Å", "Fe": "4 Ga (3 at 2.43 and 1 at 2.66 Å) and 6 Zr at 2.83 to 3.21 Å", "Ga1": "3 Fe (2 at 2.43 and 1 at 2.66 Å), 1 Ga at 2.62 Å and 6 Zr at 2.93 to 3.02 Å", "Ga2": "1 Fe at 2.43 Å, 2 Ga at 2.57 Å and 6 Zr at 2.85 to 3.12 Å"}, "shortest_distances_of_other_pairs_Å": {"Fe–Fe": 3.36}, "lowest_mixture_of_other_formulas": [{"formula": "ZrGa", "space_group": "I4_1/amd", "share_of_atoms": 0.4, "formation_energy_eV_per_atom": -0.724, "structure_is_from": "the Materials Project"}, {"formula": "Zr2Ga3", "space_group": "Fdd2", "share_of_atoms": 0.333, "formation_energy_eV_per_atom": -0.686, "structure_is_from": "the Materials Project"}, {"formula": "Fe5Ga", "space_group": "C2/m", "share_of_atoms": 0.267, "formation_energy_eV_per_atom": -0.09, "structure_is_by_analogy": true}], "energy_above_that_mixture_meV_per_atom": 83}, "structure": {"cell": {"a": 9.967, "b": 4.226, "c": 8.025, "beta": 115.14}, "sites": [["Zr", "2a", 0, 0, 0], ["Zr", "4i", 0.3462, 0, 0.3225], ["Fe", "4i", 0.3432, 0, 0.6736], ["Ga", "4i", 0.0739, 0, 0.3981], ["Ga", "4i", 0.2904, 0, 0.9429]], "relaxed_in": "r²SCAN", "before_relaxation": {"source": "a calculated one from the Alexandria database", "space_group": "C2/m", "cell": {"a": 10.068, "b": 4.145, "c": 7.873, "beta": 111.68}, "sites": [["Zr", "2a", 0, 0, 0], ["Zr", "4i", 0.3549, 0, 0.3202], ["Fe", "4i", 0.3183, 0, 0.6418], ["Ga", "4i", 0.075, 0, 0.3898], ["Ga", "4i", 0.2891, 0, 0.9316]]}}, "notes_on_the_results": {"notes": ["A non-collinear magnetic order, of which none was calculated, is likely to be lower.", "In its magnetic order, a distortion strains the crystal by up to 0.3% and shifts atoms by up to 0.01 Å, which is averaged out in the structure that is given."]}, "run_times": {"relaxation_and_ground_state": ["The learned potential PET-OMat, first guess at the structure, which DFT may not use (9 atoms): 13 s on 4 vCPUs (AMD EPYC).", "r²SCAN single point, 2 runs (9 atoms): 14 s (240 k-points, light settings) and 24 s (72 k-points, spin-polarised) on 4 vCPUs (Intel Xeon).", "r²SCAN single point, 19 runs (spin-polarised): from 7 s (9 atoms, 240 k-points, light settings) to 2.0 min (18 atoms, 315 k-points) on 16 vCPUs, summing to 7.0 min.", "r²SCAN relaxation, 3 runs (spin-polarised): from 32 s (9 atoms, 288 k-points, 10 steps) to 2.2 min (18 atoms, 140 k-points, 8 steps) on 16 vCPUs, summing to 4.6 min.", "r²SCAN single point with band energies (18 atoms, 315 k-points, bands at 427 k-points, spin-polarised): 1.7 min on 16 vCPUs (AMD EPYC).", "Together these used 3.6 vCPU-hours."]}}